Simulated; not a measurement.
{"formula": "Ga2HfBr4Cl2", "space_group": "C2/m", "property": "relaxed structure and formation energy", "method": {"name": "r²SCAN+rVV10", "program": "dft"}, "notes": ["The values with spin–orbit coupling rest on a further run, with no atom moved. All the others leave it out.", "The hull is built from a list of measured and predicted phases of these elements, in the same method. Most of those were relaxed by a learned potential and then loosely by DFT, which in a few left the potential's cell as it was.", "In our tests the cohesive energies of 22 transition metals missed by 0.4 eV per atom on average, and a compound carries its elements' errors in proportion.", "Our list of phases has no other structure of this formula, so none was compared.", "The gap of a halide in r²SCAN+rVV10 is typically 25 to 35% too narrow, by our tests."], "caution": "Some of these results are doubtful; see the notes after them.", "structure": {"cell": {"a": 12.014, "b": 7.335, "c": 6.207, "beta": 101.67}, "sites": [["Ga", "4i", 0.2886, 0, 0.7747], ["Hf", "2a", 0, 0, 0], ["Br", "8j", 0.0997, 0.2492, 0.8037], ["Cl", "4i", 0.1615, 0, 0.3054]], "relaxed_in": "r²SCAN+rVV10", "before_relaxation": {"source": "a calculated one from the Alexandria database", "space_group": "C2/m", "cell": {"a": 12.862, "b": 7.596, "c": 6.875, "beta": 111.24}, "sites": [["Ga", "4i", 0.255, 0, 0.7866], ["Hf", "2a", 0, 0, 0], ["Br", "8j", 0.085, 0.2431, 0.8264], ["Cl", "4i", 0.1721, 0, 0.3061]]}}, "values": {"formation_energy_eV_per_atom": -1.257, "energy_above_hull_meV_per_atom": 61, "cohesive_energy_eV_per_atom": 3.62, "band_gap_eV": 2.95, "gap_is_direct": false, "least_direct_gap_eV": 3.14, "density_g_per_cm3": 4.39, "volume_Å3_per_atom": 29.76, "magnetic_order": "none", "formation_energy_with_spin_orbit_eV_per_atom": -1.253, "band_gap_with_spin_orbit_eV": 2.91, "least_direct_gap_with_spin_orbit_eV": 3.1, "dimensions_of_bonding": 3, "is_polar": false, "nearest_neighbours_Å": {"Hf–Cl": 2.42, "Hf–Br": 2.62, "Ga–Br": 2.95}, "neighbours": {"Ga": "4 Br (2 at 2.95 and 2 at 3.26 Å) and 1 Cl at 3.00 Å", "Hf": "2 Cl at 2.42 Å and 4 Br at 2.62 Å [HfCl₂Br₄ octahedron]", "Br": "1 Hf at 2.62 Å and 2 Ga at 2.95 and 3.26 Å", "Cl": "1 Hf at 2.42 Å and 1 Ga at 3.00 Å (Hf–Cl–Ga 158°)"}, "shortest_distances_of_other_pairs_Å": {"Ga–Hf": 3.99}, "lowest_mixture_of_other_formulas": [{"formula": "HfBr2Cl2", "space_group": "P2/c", "share_of_atoms": 0.556, "formation_energy_eV_per_atom": -1.869, "structure_is_by_analogy": true}, {"formula": "GaBr2", "space_group": "C2/m", "share_of_atoms": 0.333, "formation_energy_eV_per_atom": -0.838, "structure_is_from": "Alexandria"}, {"formula": "Ga", "share_of_atoms": 0.111}], "energy_above_that_mixture_meV_per_atom": 61}, "notes_on_the_results": {"notes": ["DFT reaches this structure both by itself and after a learned potential has taken the relaxation's first steps. No distortion of lower symmetry was looked for, except any that an order of spins or orbitals brings, so the crystal may be unstable against one.", "The crystal's relaxation moved far from the starting structure.", "Through its 4 Br and 1 Cl, Ga shares edges with 2 Ga and 1 Hf, and corners with 3 Hf. Through its 4 Br and 2 Cl, Hf shares edges with 2 Ga, and corners with 6 Ga.", "The formation energy is relative to α-Ga, hcp Hf, solid Br₂ and Cl₂ molecules.", "No moments survive from a start with parallel spins.", "The band gap is indirect, from a point near k = (1, 0.2, 0) to Γ. The least direct gap lies at the zone-boundary point k = (1, 0, 0). Here k is in the reciprocal axes of the conventional cell."], "on_the_method": {"known_error": "On compounds with a large volume per atom in our tests, it missed measured formation enthalpies by 0.06 eV per atom and volumes by 1.7% on average. Its competing phases and elements may have used any of our builds. Put on one zero, their energies agreed within 0.13 meV per atom in nine of ten, but about one magnetic run in fifty ended in another state."}}, "run_times": {"relaxation_and_ground_state": ["The learned potential PET-MAD, first guess at the structure, which DFT may not use (9 atoms): 14 s on 4 vCPUs (Intel Xeon).", "r²SCAN+rVV10 single point, 3 runs (9 atoms): from 7 s (30 k-points) to 16 s (36 k-points, spin-polarised) on 4 vCPUs (Intel Xeon), summing to 36 s.", "r²SCAN+rVV10 relaxation, 2 runs (9 atoms): 6 s (36 k-points, 10 steps) and 18 s (150 k-points, 2 steps) on 16 vCPUs.", "r²SCAN+rVV10 relaxation, 2 runs (9 atoms, 24 k-points): 15 s (5 steps) and 17 s (7 steps) on 4 vCPUs (Intel Xeon).", "r²SCAN+rVV10 single point with band energies (9 atoms, 36 k-points, bands at 84 k-points): 7 s on 16 vCPUs (Intel Xeon).", "r²SCAN+rVV10 single point with band energies (9 atoms, 36 k-points, bands at 18 k-points): 6 s on 4 vCPUs (AMD EPYC).", "r²SCAN+rVV10+SOC single point with band energies (9 atoms, 30 k-points, bands at 11 k-points): 10 s on 16 vCPUs (Intel Xeon).", "Together these used 17 vCPU-minutes."]}}